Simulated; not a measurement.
{"formula": "AgZn2AlTe4", "space_group": "I-42m", "property": "Seebeck coefficient against doping and temperature", "of": {"carriers": "electrons"}, "method": {"name": "Boltzmann equation at a constant relaxation time, on r²SCAN's bands with spin–orbit coupling and without rVV10", "program": "The DFT code and BoltzTraP2 26.3.1"}, "notes": ["BoltzTraP2 interpolated the bands from 124 k-points that symmetry leaves distinct, and misses further points near the edges by about 1 meV.", "Each mass is that of one parabolic band with as many electrons and the same conductivity or Seebeck coefficient.", "The values without an axis are for grains of all orientations side by side.", "While one sign of carrier conducts, the coefficient depends on how the relaxation time changes with energy, and not on its length. The second set of values has scattering in proportion to the density of states, which in doped crystals missed measurements by more, nearly always falling short, and sometimes had the wrong sign.", "Doping only moves the Fermi level in the static crystal's bands, which is crude at 10²¹ per cm³. Phonon drag and polarons are left out, and whether the crystal can be so doped or so heated isn't calculated.", "The remaining notes are on the crystal's structure and ground state.", "r²SCAN+rVV10 puts Cu's and Ag's filled d levels too high, so such a compound's gap is typically 0.6 to 1.1 eV too narrow, and can close.", "With spin–orbit coupling a gap in r²SCAN+rVV10 is usually too narrow, so it needn't be nearer the real one than the gap without."], "caution": "Some of these results are doubtful; see the notes after them.", "structure": {"cell": {"a": 6.202, "c": 12.129}, "sites": [["Ag", "2a", 0, 0, 0], ["Zn", "4d", 0, 0.5, 0.25], ["Al", "2b", 0, 0, 0.5], ["Te", "8i", 0.2406, 0.2406, 0.3719]], "relaxed_in": "r²SCAN+rVV10", "starting_structure": "a calculated one, made by putting other elements into a structure from the Materials Project or the Crystallography Open Database and relaxing it with the learned potential PET-OMat"}, "values": {"net_doping_per_cm3": [1e+18, 1e+19, 1e+20, 1e+21], "seebeck_coefficient_microvolt_per_K": {"300 K": [-238, -86, -55, null], "600 K": [-340, -170, -102, null], "900 K": [-432, -253, -146, null]}, "seebeck_coefficient_with_scattering_by_density_of_states_microvolt_per_K": {"300 K": [-185, -46, 5, null], "600 K": [-268, -92, 9, null], "900 K": [-326, -140, -9, null]}, "seebeck_coefficient_by_axis_microvolt_per_K": {"a": {"300 K": [-238, -86, -56, null], "600 K": [-342, -171, -105, null], "900 K": [-435, -257, -151, null]}, "c": {"300 K": [-236, -85, -51, null], "600 K": [-337, -166, -96, null], "900 K": [-425, -245, -137, null]}}, "conductivity_over_relaxation_time_1e18_per_ohm_m_s": {"300 K": [0.2, 1.8, 12, null], "600 K": [0.17, 1.6, 11, null], "900 K": [0.15, 1.4, 10, null]}, "conductivity_over_relaxation_time_by_axis_1e18_per_ohm_m_s": {"a": {"300 K": [0.2, 1.8, 12, null], "600 K": [0.18, 1.6, 12, null], "900 K": [0.15, 1.4, 11, null]}, "c": {"300 K": [0.2, 1.7, 11, null], "600 K": [0.17, 1.6, 10, null], "900 K": [0.14, 1.3, 9.5, null]}}, "undoped_seebeck_coefficient_microvolt_per_K": {"900 K": -474}, "undoped_seebeck_coefficient_with_scattering_by_density_of_states_microvolt_per_K": {"900 K": -788}, "undoped_seebeck_coefficient_by_axis_microvolt_per_K": {"a": {"900 K": -487}, "c": {"900 K": -448}}, "undoped_conductivity_over_relaxation_time_1e18_per_ohm_m_s": {"900 K": 0.00055}, "undoped_conductivity_over_relaxation_time_by_axis_1e18_per_ohm_m_s": {"a": {"900 K": 0.00055}, "c": {"900 K": 0.00054}}, "undoped_carriers_of_each_sign_per_cm3": {"900 K": 2900000000000000.0}, "fermi_level_above_the_conduction_band_bottom_eV": {"300 K": [0.0, 0.11, 0.35, null], "600 K": [-0.07, 0.08, 0.32, null], "900 K": [-0.17, 0.03, 0.29, null]}, "conductivity_mass_in_electron_masses": {"300 K": [0.14, 0.16, 0.24, null], "600 K": [0.16, 0.18, 0.25, null], "900 K": [0.19, 0.2, 0.27, null]}, "seebeck_mass_in_electron_masses": {"300 K": [0.13, 0.14, 0.4, null], "600 K": [0.15, 0.17, 0.4, null], "900 K": [0.21, 0.23, 0.42, null]}, "highest_power_factor_over_relaxation_time_1e10_W_per_m_K2_s": {"300 K": 4.0, "600 K": 15, "900 K": 31}, "doping_at_that_power_factor_per_cm3": {"300 K": 3e+20, "600 K": 3e+20, "900 K": 4e+20}, "seebeck_coefficient_at_that_power_factor_microvolt_per_K": {"300 K": -40, "600 K": -71, "900 K": -98}, "with_a_coefficient_of_at_least_100_microvolt_per_K": {"highest_power_factor_over_relaxation_time_1e10_W_per_m_K2_s": {"300 K": 1.4, "600 K": 12, "900 K": 31}, "doping_at_that_power_factor_per_cm3": {"300 K": 4e+18, "600 K": 1e+20, "900 K": 4e+20}, "seebeck_coefficient_at_that_power_factor_microvolt_per_K": {"300 K": -132, "600 K": -100, "900 K": -100}}, "gap_of_these_bands_eV": 1.43}, "ground_state": {"method": "r²SCAN+rVV10", "program": "dft", "energy_above_hull_meV_per_atom": 5, "magnetic_order": "none"}, "notes_on_the_results": {"notes": ["The bands have a gap of 1.43 eV, against a gap of 1.64 eV without spin–orbit coupling.", "Within 0.3 eV of their bottom, the conduction bands have minima at Γ (one valley) and at the zone-boundary point k = (0.5, 0.5, 0) (2 valleys, 0.27 eV higher). Here k is in the reciprocal axes of the conventional cell. Valleys with a barrier of under 15 meV between them count as one.", "The undoped values hang on the gap, and the coefficient above all on the assumption that electrons and holes have the same relaxation time. At 900 K they hold only for a perfect crystal, since a real one's defects can outnumber so few carriers. At 300 and 600 K the gap is too wide for the sums to give them.", "A null Seebeck coefficient at one doping is where the Fermi level would lie over 0.5 eV beyond the gap, which wasn't calculated.", "The highest power factor is sought among the dopings of 10¹⁷ to 10²¹ per cm³ that give the coefficient the carriers' own sign, and leave the Fermi level within 0.5 eV of the gap. At 600 and 900 K it is still rising at one of those limits. At 300, 600 and 900 K its coefficient is under 100 μV/K in size, so the carriers' own conduction of heat would leave a poor thermoelectric."], "on_the_method": {"known_error": "In our only tests with gaps over 1 eV in r²SCAN, on three oxides and TiCoSb, whose gaps reach 2.2 eV, it fell short of all 14 measured coefficients, typically by a third."}}, "run_times": {"this_property": ["r²SCAN single point, 2 runs (8 atoms): 8 s (36 k-points) and 14 s (200 k-points) on 4 vCPUs (Intel Xeon 6975P-C).", "r²SCAN single point with band energies, 2 runs (8 atoms, 36 k-points): 8 s (bands at 13 k-points) and 22 s (bands at 49 k-points) on 4 vCPUs.", "r²SCAN+SOC single point with band energies, 4 runs (8 atoms, 36 k-points): from 13 s (bands at 15 k-points) to 32 s (bands at 76 k-points) on 16 vCPUs (AMD EPYC), summing to 89 s.", "BoltzTraP2, band interpolation and Boltzmann transport (8 atoms, 16 bands, 124 irreducible k-points): 10 s on 4 vCPUs (AMD EPYC).", "BoltzTraP2, band interpolation and search for valleys (8 atoms, 16 bands, 124 irreducible k-points): 6 s on 4 vCPUs (AMD EPYC).", "Together these used 28 vCPU-minutes."]}}